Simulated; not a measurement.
{"formula": "Ba2CdUS6", "space_group": "C2/m", "property": "refractive index and optical absorption", "method": {"name": "r²SCAN+rVV10 by independent particles, moved to HSE06's gap, without excitons, local fields, phonons or spin–orbit coupling", "program": "dft", "known_error": "In our tests on 54 crystals with direct gaps over 1.2 eV, it missed the refractive index measured below the gap by 3% on average, while Abbe numbers were about a quarter too high, and absorption near the edge was often only half the measured."}, "notes": ["With an empty 5f shell, the real absorption can begin far under HSE06's gap. UO₃'s begins about 1 eV under it (Wei et al., Chem. Sci. 16, 6744, 2025), and uranyl salts absorb from 2.5 eV (Skrodzki et al., Sci. Rep. 8, 11629, 2018), though our HSE06 gives UO₂F₂ a gap of 5.0 eV. If p, d or f levels of uranium form a band edge, spin–orbit coupling mixes them, which can brighten a weak or forbidden transition, though not one that parity forbids, and can shrink the spread between polarisations. r²SCAN+rVV10 misplaces the f levels of uranium, so the transitions from or to them are unreliable.", "The onsets share the error of HSE06's gap. In our three tests on gaps that end in an empty f level, HSE06 without spin–orbit coupling lay 0 to 1.1 eV above the measured optical gap.", "Coordinates of k are in the reciprocal axes of the conventional cell.", "The remaining notes are on the crystal's structure and ground state.", "With spin–orbit coupling a gap in r²SCAN+rVV10 is usually too narrow, so it needn't be nearer the real one than the gap without."], "caution": "Some of these results are doubtful; see the notes after them.", "values": {"refractive_index_at_long_wavelengths": 2.57, "electronic_permittivity": 6.59, "refractive_index_at_589_nm": 2.92, "refractive_index_at_589_nm_by_polarisation": {"perpendicular to the bc plane": 2.9, "along b": 2.92, "along c": 2.94}, "birefringence_at_long_wavelengths": 0.031, "birefringence_at_589_nm": 0.031, "abbe_number": null, "onset_of_direct_absorption_at_1_per_μm_eV": 2.38, "onset_above_band_gap_eV": 0.5, "onset_of_direct_absorption_at_10_per_μm_eV": 2.55, "direct_absorption_at_589_nm_per_μm": 0.068, "efficiency_of_an_ideal_solar_cell_0.5_μm_thick_by_direct_absorption_percent": 12.8}, "structure": {"cell": {"a": 12.416, "b": 7.07, "c": 7.351, "beta": 126.12}, "sites": [["Ba", "4i", 0.2537, 0, 0.7465], ["Cd", "2a", 0, 0, 0], ["U", "2d", 0, 0.5, 0.5], ["S", "4i", 0.2552, 0, 0.1733], ["S", "8j", 0.0447, 0.2524, 0.3035]], "relaxed_in": "r²SCAN+rVV10", "starting_structure": "a calculated one from the Alexandria database"}, "ground_state": {"method": "r²SCAN+rVV10", "program": "dft", "energy_above_hull_meV_per_atom": 17, "magnetic_order": "none"}, "notes_on_the_results": {"notes": ["Every transition is moved up by 0.97 eV, which makes the least direct gap 2.03 eV, as in HSE06. The band gap in HSE06 is 1.88 eV, and without phonons nothing is absorbed between the two.", "The transition across r²SCAN+rVV10's least direct gap, at the zone-boundary point k = (1, 0, 0), is forbidden or nearly so: its Kane energy 2|p|²/m is under 0.01 eV. The first transition at that point whose mean Kane energy is 1 eV or more lies 2.72 eV higher.", "Direct absorption that is under 1 per μm, but can still matter in a thick piece, begins at the least direct gap of 2.03 eV.", "Some polarisation reaches 1 per μm at 2.32 eV, and at 2.50 eV all of them do, a spread of 0.19 eV. The first polarisation lies at 24° from c and the last at 47° from a, 78° apart.", "Up to 9 eV, the mean ε₂, smoothed by 0.1 eV, has peaks of 5.8 at 2.8 eV, 6.5 at 4.2 eV and 7.2 at 6.1 eV.", "Light of 589 nm lies above the direct gap, so the index there is the real part of a complex one, which we haven't tested and which can change fast with the wavelength. The mean index rises by 0.8388 from 656 to 486 nm, for an Abbe number of 2.3, which doesn't count, since the crystal absorbs at or near those wavelengths.", "Sunlight (AM1.5G) offers 17.5 mA/cm² above the band gap of 1.88 eV, of which a film 500 nm thick on a mirror, with no reflection at its front, absorbs 8.9 by direct transitions. With only the radiative loss of a perfect absorber with that gap, a film's efficiency would be 12.8%.", "Spin–orbit coupling, which is left out, narrows the least direct gap by 0.24 eV, and may move the onsets by as much. The absorption at 589 nm could then be much stronger.", "The remaining notes are on the crystal's structure and ground state.", "At its size, the gap in r²SCAN+rVV10 is typically 20 to 40% too narrow, by our tests, and can be under half the real one."]}, "run_times": {"this_property": ["HSE06 single point with band energies (10 atoms, 4×4×4 k-mesh, bands at 1 k-point): 2.1 min on 16 vCPUs (Intel Xeon).", "r²SCAN+rVV10 single point with independent-particle optics (10 atoms, 4×4×4 k-mesh, 115 bands, k·p interpolation between the k-points): 75 s on 4 vCPUs (Intel Xeon).", "r²SCAN+rVV10 single point with independent-particle optics (10 atoms, 4×4×4 k-mesh, 1 k-point for the optics, 38 empty bands): 41 s on 4 vCPUs (Intel Xeon).", "Together these used 42 vCPU-minutes."]}}